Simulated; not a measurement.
{"formula": "Ag2MnAsS4", "space_group": "I-4", "property": "plasma frequency and Fermi velocity", "method": {"name": "r²SCAN", "program": "The DFT code and BoltzTraP2 26.3.1", "known_error": "In our tests on 28 metals, its plasma frequencies missed the measured ones by 13% in the median and were mostly too high, most of all in the magnets Fe and FeSn, at 1.7 and 2.6 times the measured."}, "notes": ["These are the figures of the magnetic order that is given, and can change much with that order.", "The remaining notes are on the crystal's structure and ground state.", "r²SCAN can give a metal moments that are too large, or that the real one lacks, and can choose the wrong order."], "caution": "Some of these results are doubtful; see the notes after them.", "values": {"plasma_frequency_eV": null, "rms_fermi_velocity_1e5_m_per_s": null, "resistivity_times_mean_free_path_1e-16_ohm_m2": null, "spin_polarisation_of_current_percent": null}, "structure": {"cell": {"a": 5.769, "c": 10.862}, "sites": [["Ag", "2a", 0, 0, 0], ["Ag", "2c", 0, 0.5, 0.25], ["Mn", "2b", 0, 0, 0.5], ["As", "2d", 0, 0.5, 0.75], ["S", "8g", 0.2209, 0.2527, 0.625]], "relaxed_in": "r²SCAN", "starting_structure": "a calculated one from the Alexandria database"}, "ground_state": {"method": "r²SCAN", "program": "dft", "energy_above_hull_meV_per_atom": 89, "magnetic_order": "ferromagnetic"}, "notes_on_the_results": {"notes": ["BoltzTraP2 interpolated the bands from 10133 irreducible k-points. The sums over the Fermi surface are at 300 K, without spin–orbit coupling. The plasma frequency is Drude's, unscreened. All electrons are taken to have one mean free path λ, which isn't calculated. Correlations that make electrons heavier are left out. The figures below failed a check, so they are only a guide, and aren't given as values.", "The plasma frequency is 0.22 eV in the ab plane and 0.23 along c, with a root mean square of 0.23. The root-mean-square velocity is 2.23 × 10⁵ m/s.", "The resistivity times λ is 2900 × 10⁻¹⁶ Ω m² in the ab plane and 3000 along c, with a harmonic mean of 2900. A product of over 999 isn't given as a value, since it is only rough, and the k-mesh's noise can make it far too low.", "The mean plasma frequency is 0.21 eV for the majority spin and 0.08 eV for the minority spin, which add in squares. In these sums the two spins have 0.00 and 0.01 states per eV and atom. With one relaxation time, the current's spin polarisation is 76%, in favour of the majority spin.", "With under 0.02 states per eV and atom at the Fermi level the sums are unsure, since the k-meshes may miss or misjudge such small pockets of carriers.", "The remaining notes are on the crystal's structure and ground state.", "The Mn ions lie on a symmetry axis and, by a rough count from the net moment, may have their d level partly filled, and no run started from a Jahn–Teller distortion that alternates from ion to ion. So r²SCAN could have missed a gap that needs such a distortion, or an order of the orbitals or charges.", "The ground state's bands, in r²SCAN, touch or overlap only slightly, and that functional can close a real gap."]}, "run_times": {"this_property": ["r²SCAN single point with band energies, 29 runs (8 atoms, 1,024 k-points, spin-polarised): from 32 s (bands at 67 k-points) to 77 s (bands at 724 k-points) on 16 vCPUs, summing to 27 min.", "BoltzTraP2, band interpolation and Boltzmann transport, 4 runs (8 atoms, 5 bands): from 2 s (67 irreducible k-points) to 9 s (1,234 irreducible k-points) on 4 vCPUs (AMD EPYC), summing to 17 s.", "BoltzTraP2, band interpolation and Boltzmann transport, 2 runs (8 atoms, 5 bands): 78 s (3,614 irreducible k-points) and 6.7 min (10,133 irreducible k-points) on 32 vCPUs (AMD EPYC).", "Together these used 11 vCPU-hours."]}}